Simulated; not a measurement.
{"formula": "GdAlO3", "space_group": "R-3c", "property": "band gap and magnetic moments under pressure", "method": {"name": "r²SCAN, from cells of slightly less and more volume with the shape and atoms relaxed, at 0 K", "program": "dft", "known_error": "In our tests of r²SCAN on nine mostly stiff crystals without moments, the gap's dE/d ln V was on average 1.0 eV from the measured one and its dE/dP 7 meV per GPa, though a soft crystal's error per GPa can be many times that, and those tests say nothing of a magnet's slopes."}, "notes": ["The remaining notes are on the crystal's structure and ground state.", "The gap in r²SCAN is typically 20 to 30% too narrow, by our tests.", "r²SCAN can choose the wrong magnetic order, or give one to a crystal that really has none."], "caution": "Some of these results are doubtful; see the notes after them.", "values": {"gap_slope_with_pressure_meV_per_GPa": 13.2, "gap_slope_with_log_volume_eV": -2.77, "least_direct_gap_slope_with_log_volume_eV": -3.01, "log_moment_slope_with_log_volume": 0.02, "hydrostatic_bulk_modulus_GPa": 210}, "measured": ["Measured on GdAlO3 (perovskite, Pnma): bulk modulus 203 GPa (isotropic aggregate).", "Measured on GdAlO3 (orthorhombic perovskite, Pnma): bulk modulus 191 GPa (single crystal, single-crystal XRD)."], "structure": {"cell": {"a": 5.29, "c": 12.74}, "sites": [["Gd", "6a", 0, 0, 0.25], ["Al", "6b", 0, 0, 0], ["O", "18e", 0.4347, 0, 0.25]], "relaxed_in": "r²SCAN", "starting_structure": "a calculated one from the Open Quantum Materials Database"}, "ground_state": {"method": "r²SCAN", "program": "dft", "energy_above_hull_meV_per_atom": 10, "band_gap_eV": 4.53, "magnetic_order": "antiferromagnetic"}, "notes_on_the_results": {"notes": ["With 2% less and more volume (steps of 0.02 in ln V), and the shape and atoms relaxed, in the same magnetic order, the pressure changes by +4.38 and −4.02 GPa, which is a bulk modulus of 210 GPa. Each 1% of volume changes a by 0.32% and c by 0.37%.", "The r²SCAN gap changes by +56 meV when squeezed and by −55 meV when stretched, so dE/d ln V is −2.77 eV and dE/dP is 13.2 meV per GPa.", "The least direct gap changes by +61 meV when squeezed and by −59 meV when stretched, so its dE/d ln V is −3.01 eV and its dE/dP is 14.3 meV per GPa.", "The integral of the spin density's size, which is 1.41 μB per atom, changes by −0.03% when squeezed and by +0.03% when stretched, so d ln m/d ln V is 0.02.", "Its elastic constants didn't settle whether the structure is mechanically stable, and these results are for it with its symmetry kept.", "The remaining notes are on the crystal's structure and ground state.", "The crystal lies 10 meV per atom above another structure of this formula, a measured one (COD 2014561) in space group Pnma."]}, "run_times": {"this_property": ["r²SCAN relaxation in a fixed cell, 5 runs (10 atoms, 7×7×7 k-mesh, spin-polarised): from 9 s (1 step) to 23 s (3 steps) on 16 vCPUs, summing to 63 s.", "r²SCAN single point with band energies, 3 runs (10 atoms, 7×7×7 k-mesh, bands at 34 k-points, spin-polarised): 24 to 26 s each on 4 vCPUs (AMD EPYC), summing to 74 s.", "Together these used 22 vCPU-minutes."]}}